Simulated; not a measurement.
{"formula": "SrMnF5", "space_group": "C2/c", "property": "relaxed structure and formation energy", "method": {"name": "r²SCAN+U (U = 1.7 eV on Mn)", "program": "dft", "known_error": "On oxides and halides with a U in our tests, it missed measured formation enthalpies by 0.03 eV per atom and volumes by 1% on average. Its competing phases and elements may have used any of our builds. Put on one zero, their energies agreed within 0.13 meV per atom in nine of ten, but about one magnetic run in fifty ended in another state."}, "notes": ["A learned potential took the relaxation's first steps, and DFT finished it. No distortion of lower symmetry was looked for, except any that an order of spins or orbitals brings, so the crystal may be unstable against one.", "The hull is built from a list of measured and predicted phases of these elements, in the same method. Most of those were relaxed by a learned potential and then loosely by DFT, which in a few left the potential's cell as it was.", "The energies of the metals with a U, and of O₂, F₂ and Cl₂, each have a shift that is fitted to measured formation enthalpies.", "In our tests on fluorides of Cr and Co, the method favoured the metal's higher valence by about 0.2 eV per metal atom, which bears on the energy above the hull.", "A label such as F1 counts that element's sites, in the structure's order.", "The formation energy is relative to fcc Sr (ferromagnetic in r²SCAN, unlike the real metal; the moments lower that metal by about 8 meV per Sr atom), Mn's fitted energy and F₂'s fitted energy.", "In our tests on five chlorides and bromides, the gap in r²SCAN with a U was up to 1.5 eV too narrow. We have tested no fluoride, whose gap may be several eV too narrow.", "r²SCAN+U can choose the wrong magnetic order, or give one to a crystal that really has none."], "caution": "Some of these results are doubtful; see the notes after them.", "values": {"formation_energy_eV_per_atom": -3.422, "energy_above_hull_meV_per_atom": 0, "band_gap_eV": 2.2, "gap_is_direct": false, "least_direct_gap_eV": 2.3, "density_g_per_cm3": 3.5, "volume_Å3_per_atom": 16.08, "magnetic_order": "antiferromagnetic", "kind_of_order_is_decided_in_this_method": true, "net_moment_μB_per_formula_unit": 0.0, "dimensions_of_bonding": 3, "is_polar": false, "nearest_neighbours_Å": {"Mn–F": 1.82, "Sr–F": 2.4}, "neighbours": {"Sr": "7 F at 2.40 to 2.53 Å [distorted SrF₇ pentagonal bipyramid]", "Mn": "6 F (2 at 1.82, 2 at 1.91 and 2 at 2.10 Å) [MnF₆ octahedron, uneven bonds, angles 84 to 96°]", "F1": "2 Mn at 2.10 Å (153° apart) and 1 Sr at 2.48 Å", "F2": "1 Mn at 1.91 Å and 2 Sr at 2.46 and 2.53 Å", "F3": "1 Mn at 1.82 Å and 1 Sr at 2.40 Å"}, "shortest_distances_of_other_pairs_Å": {"Sr–Mn": 3.6}, "lowest_mixture_of_other_formulas": [{"formula": "SrMn3F10", "space_group": "C2/c", "share_of_atoms": 0.5, "formation_energy_eV_per_atom": -3.143, "structure_is_by_analogy": true}, {"formula": "SrMnF6", "space_group": "R-3m", "share_of_atoms": 0.286, "formation_energy_eV_per_atom": -3.256, "structure_is_by_analogy": true}, {"formula": "SrF2", "space_group": "Fm-3m", "share_of_atoms": 0.214, "formation_energy_eV_per_atom": -4.254, "structure_is_from": "the Materials Project"}], "energy_above_that_mixture_meV_per_atom": -8}, "structure": {"cell": {"a": 9.361, "b": 6.555, "c": 8.163, "beta": 115.99}, "sites": [["Sr", "4e", 0, 0.4528, 0.25], ["Mn", "4a", 0, 0, 0], ["F", "4e", 0, 0.075, 0.25], ["F", "8f", 0.008, 0.2889, 0.9729], ["F", "8f", 0.2166, 0.0124, 0.6103]], "relaxed_in": "r²SCAN+U (U = 1.7 eV on Mn)", "before_relaxation": {"source": "a calculated one, made by putting other elements into a structure from the Materials Project or the Crystallography Open Database and relaxing it with the learned potential PET-OMat", "space_group": "C2/c", "cell": {"a": 9.469, "b": 6.665, "c": 8.266, "beta": 116.1}, "sites": [["Sr", "4e", 0, 0.4533, 0.25], ["Mn", "4a", 0, 0, 0], ["F", "4e", 0, 0.0781, 0.25], ["F", "8f", 0.0045, 0.2888, 0.9712], ["F", "8f", 0.2181, 0.0071, 0.6106]]}}, "notes_on_the_results": {"notes": ["Through its 7 F, Sr shares edges with 2 Sr and 2 Mn, and corners with 4 Mn. Through its 6 F, Mn shares edges with 2 Sr, and corners with 4 Sr and 2 Mn (Mn–F–Mn 153°).", "Another structure of this formula, one built by analogy with a form of BaMnF₅, in space group P2_12_12_1, lies 1 meV per atom above the crystal, which counts as a tie, and its volume is about 13% smaller.", "The relaxed crystal is itself among the listed phases, one built by analogy with a form of CaMnF₅.", "Occupations of the d shells' natural orbitals, out of 1 for each spin, with U = 1.7 eV on Mn: Mn, majority 1.00, 0.99 × 3, 0.34 and minority 0.21, 0.13, 0.08, 0.07, 0.05.", "The electrons with a U may settle in several states, and this is the lowest that a search found in this cell.", "The band gap is indirect, from the zone-boundary point k = (0.5, 0.5, −0.5) to the zone-boundary point k = (1, 0, 0). The least direct gap lies at the zone-boundary point k = (1, 0, −0.5). Here k is in the reciprocal axes of the conventional cell."]}, "run_times": {"relaxation_and_ground_state": ["r²SCAN+U single point, 8 runs (spin-polarised): from 12 s (14 atoms, 48 k-points, light settings) to 28 s (56 atoms, 12 k-points, light settings) on 4 vCPUs, summing to 2.2 min.", "r²SCAN+U single point, 9 runs (spin-polarised): from 7 s (14 atoms, 48 k-points, light settings) to 23 s (14 atoms, 189 k-points) on 16 vCPUs (AMD EPYC), summing to 96 s.", "r²SCAN+U search for the lowest filling of the orbitals, 2 runs (14 atoms, 15 k-points, spin-polarised, light settings): 12 to 31 s each on 4 vCPUs.", "r²SCAN+U relaxation (14 atoms, 48 k-points, spin-polarised, 7 steps): 29 s on 4 vCPUs (Intel Xeon 6975P-C).", "r²SCAN+U relaxation (14 atoms, 48 k-points, spin-polarised, 6 steps): 16 s on 16 vCPUs (AMD EPYC).", "r²SCAN+U single point with band energies, 2 runs (14 atoms, 189 k-points, spin-polarised): 23 s (bands at 96 k-points) and 29 s (bands at 178 k-points) on 16 vCPUs (AMD EPYC).", "Together these used 57 vCPU-minutes."]}}